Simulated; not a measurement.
{"series": "on several surfaces: SiHMe₃ binds at X–H and loses H as H₂", "what_changes": "the surface", "about": "These values are gathered from the members' own records, and the series may have further members that aren't given here. A pair of members is compared in the methods that have both. The methods disagree on it if two put it in opposite orders, each by more than any stated margin, and it's otherwise too close to tell if one is within that margin. Signs are counted likewise. A percentage is null where the mean size is within the margin. Agreement between methods doesn't show that they're right.", "quantities": [{"quantity": "the barrier from the lowest earlier minimum on the surface to the saddle, in eV", "methods_and_checks": [{"for": ["amorphous SiO₂ with 4.1 OH per nm²", "α-cristobalite SiO₂(101) with 4.9 single silanols per nm²", "β-Si₃N₄(0001) with 6.0 NH₂ and 6.0 NH per nm²"], "about": "Plane-wave PAW DFT on slabs in VASP 6.6.1, with no zero-point terms. A learned potential proposed the structures, r²SCAN+rVV10 converged them, and any other method is a single point on those. This sort of step missed our check against measurements. Against 4 measured apparent activation energies, of silanes with silica's OH and of water with Al–CH₃, with zero-point terms added, r²SCAN+rVV10 was off by 0.27 eV on average (31% of their mean size), and too low in 2. On the same structures the error was 0.26 eV (30%) in HSE06-D3(BJ), 0.28 eV (33%) in rev-vdW-DF2, 0.48 eV (56%) in RPBE. Of 5 differences over 0.3 eV between those cases, r²SCAN+rVV10 had the right sign in 3, and was off by 0.45 eV (55%) on average. One reference was measured in supercritical CO₂, and one is our slope through two measured rates. No barrier of a metal precursor, or on a nitride, was checked. As a rough test of energies, one molecule's ligand exchanges in r²SCAN+rVV10 released this share of a whole cycle's measured heat, which includes the film's condensation: 72% for Al₂O₃. These checks, and any counts of repeated searches, are from calculations in our DFT code, another code. On our DFT code's structures for 81 cases, VASP's barriers and energies differed from that code's by a mean 0.016 eV in r²SCAN+rVV10 (1.4% of their mean size), by 0.009 eV or less in HSE06-D3(BJ) and RPBE (under 1%), and by 0.031 eV in rev-vdW-DF2 (3%). In the 38 quickest of 64 cases that were repeated whole, r²SCAN+rVV10's values differed by a median 0.013 eV (1%). But three of those searches ended with another path or site, and had values up to fourfold, or 1.5 eV, apart. RPBE has no dispersion term, so can put a state that dispersion binds, as it does a large adsorbed molecule, far too high. The methods' agreement is therefore also counted without it. A value “on a cluster” is a hybrid's on the slab, corrected to the named method on a cluster that is cut from it, and so isn't independent of that hybrid's."}, {"for": ["hydroxylated α-Al₂O₃(0001), with 15.3 bridging OH per nm²"], "about": "Plane-wave PAW DFT on slabs in VASP 6.6.1, with no zero-point terms. A learned potential proposed the structures, r²SCAN+rVV10 converged them, and any other method is a single point on those. This sort of step missed our check against measurements. Against 4 measured apparent activation energies, of silanes with silica's OH and of water with Al–CH₃, with zero-point terms added, r²SCAN+rVV10 was off by 0.27 eV on average (31% of their mean size), and too low in 2. On the same structures the error was 0.26 eV (30%) in HSE06-D3(BJ), 0.28 eV (33%) in rev-vdW-DF2, 0.48 eV (56%) in RPBE. Of 5 differences over 0.3 eV between those cases, r²SCAN+rVV10 had the right sign in 3, and was off by 0.45 eV (55%) on average. One reference was measured in supercritical CO₂, and one is our slope through two measured rates. No barrier of a metal precursor, or on a nitride, was checked. As a rough test of energies, one molecule's ligand exchanges in r²SCAN+rVV10 released this share of a whole cycle's measured heat, which includes the film's condensation: 72% for Al₂O₃. These checks, and any counts of repeated searches, are from calculations in our DFT code, another code. On our DFT code's structures for 81 cases, VASP's barriers and energies differed from that code's by a mean 0.016 eV in r²SCAN+rVV10 (1.4% of their mean size), by 0.009 eV or less in HSE06-D3(BJ) and RPBE (under 1%), and by 0.031 eV in rev-vdW-DF2 (3%). In the 38 quickest of 64 cases that were repeated whole, r²SCAN+rVV10's values differed by a median 0.013 eV (1%). But three of those searches ended with another path or site, and had values up to fourfold, or 1.5 eV, apart. RPBE has no dispersion term, so can put a state that dispersion binds, as it does a large adsorbed molecule, far too high. The methods' agreement is therefore also counted without it."}], "members": [{"member": "amorphous SiO₂ with 4.1 OH per nm²", "note": "Its own record lists a doubt. It lies at whichever site of one amorphous patch its own search chose, so a difference from another member can be that of their sites.", "r²SCAN+rVV10": 1.66, "CCSD(T) on a cluster": 1.9, "HSE06-D3(BJ)": 1.8, "rev-vdW-DF2": 1.58, "RPBE": 1.71, "ωB97M-V on a cluster": 1.81}, {"member": "hydroxylated α-Al₂O₃(0001), with 15.3 bridging OH per nm²", "r²SCAN+rVV10": 1.73, "HSE06-D3(BJ)": 1.75, "rev-vdW-DF2": 1.66, "RPBE": 2.33}, {"member": "α-cristobalite SiO₂(101) with 4.9 single silanols per nm²", "r²SCAN+rVV10": 1.6, "CCSD(T) on a cluster": 1.8, "HSE06-D3(BJ)": 1.72, "rev-vdW-DF2": 1.53, "RPBE": 1.77, "ωB97M-V on a cluster": 1.73}, {"member": "β-Si₃N₄(0001) with 6.0 NH₂ and 6.0 NH per nm²", "r²SCAN+rVV10": 1.88, "HSE06-D3(BJ)": 1.82, "rev-vdW-DF2": 1.83, "RPBE": 2.26}], "agreement": {"margin": 0.03, "all methods but CCSD(T) on a cluster and RPBE and ωB97M-V on a cluster": {"on_each_member's_sign": {"agree": 4, "disagree": 0}, "on_each_pair's_order": {"agree": 3, "disagree": 1, "too_close_to_tell": 2}}, "all methods": {"on_each_member's_sign": {"agree": 4, "disagree": 0}, "on_each_pair's_order": {"agree": 1, "disagree": 3, "too_close_to_tell": 2}}, "HSE06-D3(BJ) against r²SCAN+rVV10": {"on_each_member's_sign": {"agree": 4, "disagree": 0}, "on_each_pair's_order": {"agree": 3, "disagree": 1, "too_close_to_tell": 2}, "mean_difference": 0.055, "mean_absolute_difference_as_percent_of_the_mean_size": 4.9, "mean_absolute_difference_in_changes_between_members_as_percent_of_their_mean_size": 76.9}, "rev-vdW-DF2 against r²SCAN+rVV10": {"on_each_member's_sign": {"agree": 4, "disagree": 0}, "on_each_pair's_order": {"agree": 6, "disagree": 0}, "mean_difference": -0.0675, "mean_absolute_difference_as_percent_of_the_mean_size": 3.9, "mean_absolute_difference_in_changes_between_members_as_percent_of_their_mean_size": 9.9}, "RPBE against r²SCAN+rVV10": {"on_each_member's_sign": {"agree": 4, "disagree": 0}, "on_each_pair's_order": {"agree": 4, "disagree": 2}, "mean_difference": 0.3, "mean_absolute_difference_as_percent_of_the_mean_size": 17.5, "mean_absolute_difference_in_changes_between_members_as_percent_of_their_mean_size": 204.4}, "CCSD(T) on a cluster against r²SCAN+rVV10": {"on_each_member's_sign": {"agree": 2, "disagree": 0}, "on_each_pair's_order": {"agree": 1, "disagree": 0}, "mean_difference": 0.22, "mean_absolute_difference_as_percent_of_the_mean_size": 13.5, "mean_absolute_difference_in_changes_between_members_as_percent_of_their_mean_size": 66.7}, "ωB97M-V on a cluster against r²SCAN+rVV10": {"on_each_member's_sign": {"agree": 2, "disagree": 0}, "on_each_pair's_order": {"agree": 1, "disagree": 0}, "mean_difference": 0.14, "mean_absolute_difference_as_percent_of_the_mean_size": 8.6, "mean_absolute_difference_in_changes_between_members_as_percent_of_their_mean_size": 33.3}}}, {"quantity": "the largest rise on the whole way from the reactants to the products, any desorption included, in eV", "methods_and_checks": [{"for": ["amorphous SiO₂ with 4.1 OH per nm²", "α-cristobalite SiO₂(101) with 4.9 single silanols per nm²", "β-Si₃N₄(0001) with 6.0 NH₂ and 6.0 NH per nm²"], "about": "Plane-wave PAW DFT on slabs in VASP 6.6.1, with no zero-point terms. A learned potential proposed the structures, r²SCAN+rVV10 converged them, and any other method is a single point on those. This sort of step missed our check against measurements. Against 4 measured apparent activation energies, of silanes with silica's OH and of water with Al–CH₃, with zero-point terms added, r²SCAN+rVV10 was off by 0.27 eV on average (31% of their mean size), and too low in 2. On the same structures the error was 0.26 eV (30%) in HSE06-D3(BJ), 0.28 eV (33%) in rev-vdW-DF2, 0.48 eV (56%) in RPBE. Of 5 differences over 0.3 eV between those cases, r²SCAN+rVV10 had the right sign in 3, and was off by 0.45 eV (55%) on average. One reference was measured in supercritical CO₂, and one is our slope through two measured rates. No barrier of a metal precursor, or on a nitride, was checked. As a rough test of energies, one molecule's ligand exchanges in r²SCAN+rVV10 released this share of a whole cycle's measured heat, which includes the film's condensation: 72% for Al₂O₃. These checks, and any counts of repeated searches, are from calculations in our DFT code, another code. On our DFT code's structures for 81 cases, VASP's barriers and energies differed from that code's by a mean 0.016 eV in r²SCAN+rVV10 (1.4% of their mean size), by 0.009 eV or less in HSE06-D3(BJ) and RPBE (under 1%), and by 0.031 eV in rev-vdW-DF2 (3%). In the 38 quickest of 64 cases that were repeated whole, r²SCAN+rVV10's values differed by a median 0.013 eV (1%). But three of those searches ended with another path or site, and had values up to fourfold, or 1.5 eV, apart. RPBE has no dispersion term, so can put a state that dispersion binds, as it does a large adsorbed molecule, far too high. The methods' agreement is therefore also counted without it. A value “on a cluster” is a hybrid's on the slab, corrected to the named method on a cluster that is cut from it, and so isn't independent of that hybrid's."}, {"for": ["hydroxylated α-Al₂O₃(0001), with 15.3 bridging OH per nm²"], "about": "Plane-wave PAW DFT on slabs in VASP 6.6.1, with no zero-point terms. A learned potential proposed the structures, r²SCAN+rVV10 converged them, and any other method is a single point on those. This sort of step missed our check against measurements. Against 4 measured apparent activation energies, of silanes with silica's OH and of water with Al–CH₃, with zero-point terms added, r²SCAN+rVV10 was off by 0.27 eV on average (31% of their mean size), and too low in 2. On the same structures the error was 0.26 eV (30%) in HSE06-D3(BJ), 0.28 eV (33%) in rev-vdW-DF2, 0.48 eV (56%) in RPBE. Of 5 differences over 0.3 eV between those cases, r²SCAN+rVV10 had the right sign in 3, and was off by 0.45 eV (55%) on average. One reference was measured in supercritical CO₂, and one is our slope through two measured rates. No barrier of a metal precursor, or on a nitride, was checked. As a rough test of energies, one molecule's ligand exchanges in r²SCAN+rVV10 released this share of a whole cycle's measured heat, which includes the film's condensation: 72% for Al₂O₃. These checks, and any counts of repeated searches, are from calculations in our DFT code, another code. On our DFT code's structures for 81 cases, VASP's barriers and energies differed from that code's by a mean 0.016 eV in r²SCAN+rVV10 (1.4% of their mean size), by 0.009 eV or less in HSE06-D3(BJ) and RPBE (under 1%), and by 0.031 eV in rev-vdW-DF2 (3%). In the 38 quickest of 64 cases that were repeated whole, r²SCAN+rVV10's values differed by a median 0.013 eV (1%). But three of those searches ended with another path or site, and had values up to fourfold, or 1.5 eV, apart. RPBE has no dispersion term, so can put a state that dispersion binds, as it does a large adsorbed molecule, far too high. The methods' agreement is therefore also counted without it."}], "members": [{"member": "amorphous SiO₂ with 4.1 OH per nm²", "note": "Its own record lists a doubt. It lies at whichever site of one amorphous patch its own search chose, so a difference from another member can be that of their sites.", "r²SCAN+rVV10": 1.66, "CCSD(T) on a cluster": 1.9, "HSE06-D3(BJ)": 1.8, "rev-vdW-DF2": 1.58, "RPBE": 1.86, "ωB97M-V on a cluster": 1.81}, {"member": "hydroxylated α-Al₂O₃(0001), with 15.3 bridging OH per nm²", "r²SCAN+rVV10": 1.73, "HSE06-D3(BJ)": 1.75, "rev-vdW-DF2": 1.66, "RPBE": 2.59}, {"member": "α-cristobalite SiO₂(101) with 4.9 single silanols per nm²", "r²SCAN+rVV10": 1.6, "CCSD(T) on a cluster": 1.8, "HSE06-D3(BJ)": 1.72, "rev-vdW-DF2": 1.53, "RPBE": 1.93, "ωB97M-V on a cluster": 1.73}, {"member": "β-Si₃N₄(0001) with 6.0 NH₂ and 6.0 NH per nm²", "r²SCAN+rVV10": 1.88, "HSE06-D3(BJ)": 1.82, "rev-vdW-DF2": 1.83, "RPBE": 2.49}], "agreement": {"margin": 0.03, "all methods but CCSD(T) on a cluster and RPBE and ωB97M-V on a cluster": {"on_each_member's_sign": {"agree": 4, "disagree": 0}, "on_each_pair's_order": {"agree": 3, "disagree": 1, "too_close_to_tell": 2}}, "all methods": {"on_each_member's_sign": {"agree": 4, "disagree": 0}, "on_each_pair's_order": {"agree": 1, "disagree": 3, "too_close_to_tell": 2}}, "HSE06-D3(BJ) against r²SCAN+rVV10": {"on_each_member's_sign": {"agree": 4, "disagree": 0}, "on_each_pair's_order": {"agree": 3, "disagree": 1, "too_close_to_tell": 2}, "mean_difference": 0.055, "mean_absolute_difference_as_percent_of_the_mean_size": 4.9, "mean_absolute_difference_in_changes_between_members_as_percent_of_their_mean_size": 76.9}, "rev-vdW-DF2 against r²SCAN+rVV10": {"on_each_member's_sign": {"agree": 4, "disagree": 0}, "on_each_pair's_order": {"agree": 6, "disagree": 0}, "mean_difference": -0.0675, "mean_absolute_difference_as_percent_of_the_mean_size": 3.9, "mean_absolute_difference_in_changes_between_members_as_percent_of_their_mean_size": 9.9}, "RPBE against r²SCAN+rVV10": {"on_each_member's_sign": {"agree": 4, "disagree": 0}, "on_each_pair's_order": {"agree": 4, "disagree": 2}, "mean_difference": 0.5, "mean_absolute_difference_as_percent_of_the_mean_size": 29.1, "mean_absolute_difference_in_changes_between_members_as_percent_of_their_mean_size": 248.4}, "CCSD(T) on a cluster against r²SCAN+rVV10": {"on_each_member's_sign": {"agree": 2, "disagree": 0}, "on_each_pair's_order": {"agree": 1, "disagree": 0}, "mean_difference": 0.22, "mean_absolute_difference_as_percent_of_the_mean_size": 13.5, "mean_absolute_difference_in_changes_between_members_as_percent_of_their_mean_size": 66.7}, "ωB97M-V on a cluster against r²SCAN+rVV10": {"on_each_member's_sign": {"agree": 2, "disagree": 0}, "on_each_pair's_order": {"agree": 1, "disagree": 0}, "mean_difference": 0.14, "mean_absolute_difference_as_percent_of_the_mean_size": 8.6, "mean_absolute_difference_in_changes_between_members_as_percent_of_their_mean_size": 33.3}}}, {"quantity": "the saddle's energy from the gas, in eV", "methods_and_checks": [{"for": ["amorphous SiO₂ with 4.1 OH per nm²", "α-cristobalite SiO₂(101) with 4.9 single silanols per nm²", "β-Si₃N₄(0001) with 6.0 NH₂ and 6.0 NH per nm²"], "about": "Plane-wave PAW DFT on slabs in VASP 6.6.1, with no zero-point terms. A learned potential proposed the structures, r²SCAN+rVV10 converged them, and any other method is a single point on those. This sort of step missed our check against measurements. Against 4 measured apparent activation energies, of silanes with silica's OH and of water with Al–CH₃, with zero-point terms added, r²SCAN+rVV10 was off by 0.27 eV on average (31% of their mean size), and too low in 2. On the same structures the error was 0.26 eV (30%) in HSE06-D3(BJ), 0.28 eV (33%) in rev-vdW-DF2, 0.48 eV (56%) in RPBE. Of 5 differences over 0.3 eV between those cases, r²SCAN+rVV10 had the right sign in 3, and was off by 0.45 eV (55%) on average. One reference was measured in supercritical CO₂, and one is our slope through two measured rates. No barrier of a metal precursor, or on a nitride, was checked. As a rough test of energies, one molecule's ligand exchanges in r²SCAN+rVV10 released this share of a whole cycle's measured heat, which includes the film's condensation: 72% for Al₂O₃. These checks, and any counts of repeated searches, are from calculations in our DFT code, another code. On our DFT code's structures for 81 cases, VASP's barriers and energies differed from that code's by a mean 0.016 eV in r²SCAN+rVV10 (1.4% of their mean size), by 0.009 eV or less in HSE06-D3(BJ) and RPBE (under 1%), and by 0.031 eV in rev-vdW-DF2 (3%). In the 38 quickest of 64 cases that were repeated whole, r²SCAN+rVV10's values differed by a median 0.013 eV (1%). But three of those searches ended with another path or site, and had values up to fourfold, or 1.5 eV, apart. RPBE has no dispersion term, so can put a state that dispersion binds, as it does a large adsorbed molecule, far too high. The methods' agreement is therefore also counted without it. A value “on a cluster” is a hybrid's on the slab, corrected to the named method on a cluster that is cut from it, and so isn't independent of that hybrid's."}, {"for": ["hydroxylated α-Al₂O₃(0001), with 15.3 bridging OH per nm²"], "about": "Plane-wave PAW DFT on slabs in VASP 6.6.1, with no zero-point terms. A learned potential proposed the structures, r²SCAN+rVV10 converged them, and any other method is a single point on those. This sort of step missed our check against measurements. Against 4 measured apparent activation energies, of silanes with silica's OH and of water with Al–CH₃, with zero-point terms added, r²SCAN+rVV10 was off by 0.27 eV on average (31% of their mean size), and too low in 2. On the same structures the error was 0.26 eV (30%) in HSE06-D3(BJ), 0.28 eV (33%) in rev-vdW-DF2, 0.48 eV (56%) in RPBE. Of 5 differences over 0.3 eV between those cases, r²SCAN+rVV10 had the right sign in 3, and was off by 0.45 eV (55%) on average. One reference was measured in supercritical CO₂, and one is our slope through two measured rates. No barrier of a metal precursor, or on a nitride, was checked. As a rough test of energies, one molecule's ligand exchanges in r²SCAN+rVV10 released this share of a whole cycle's measured heat, which includes the film's condensation: 72% for Al₂O₃. These checks, and any counts of repeated searches, are from calculations in our DFT code, another code. On our DFT code's structures for 81 cases, VASP's barriers and energies differed from that code's by a mean 0.016 eV in r²SCAN+rVV10 (1.4% of their mean size), by 0.009 eV or less in HSE06-D3(BJ) and RPBE (under 1%), and by 0.031 eV in rev-vdW-DF2 (3%). In the 38 quickest of 64 cases that were repeated whole, r²SCAN+rVV10's values differed by a median 0.013 eV (1%). But three of those searches ended with another path or site, and had values up to fourfold, or 1.5 eV, apart. RPBE has no dispersion term, so can put a state that dispersion binds, as it does a large adsorbed molecule, far too high. The methods' agreement is therefore also counted without it."}], "members": [{"member": "amorphous SiO₂ with 4.1 OH per nm²", "note": "Its own record lists a doubt. It lies at whichever site of one amorphous patch its own search chose, so a difference from another member can be that of their sites.", "r²SCAN+rVV10": 1.0, "CCSD(T) on a cluster": 1.15, "HSE06-D3(BJ)": 1.01, "rev-vdW-DF2": 0.91, "RPBE": 1.86, "ωB97M-V on a cluster": 1.05}, {"member": "hydroxylated α-Al₂O₃(0001), with 15.3 bridging OH per nm²", "r²SCAN+rVV10": 1.25, "HSE06-D3(BJ)": 1.17, "rev-vdW-DF2": 1.23, "RPBE": 2.59}, {"member": "α-cristobalite SiO₂(101) with 4.9 single silanols per nm²", "r²SCAN+rVV10": 1.17, "CCSD(T) on a cluster": 1.37, "HSE06-D3(BJ)": 1.22, "rev-vdW-DF2": 1.13, "RPBE": 1.93, "ωB97M-V on a cluster": 1.28}, {"member": "β-Si₃N₄(0001) with 6.0 NH₂ and 6.0 NH per nm²", "r²SCAN+rVV10": 1.45, "CCSD(T) on a cluster": 1.53, "HSE06-D3(BJ)": 1.35, "rev-vdW-DF2": 1.45, "RPBE": 2.49, "ωB97M-V on a cluster": 1.48}], "agreement": {"margin": 0.03, "all methods but CCSD(T) on a cluster and RPBE and ωB97M-V on a cluster": {"on_each_member's_sign": {"agree": 4, "disagree": 0}, "on_each_pair's_order": {"agree": 5, "disagree": 1}}, "all methods": {"on_each_member's_sign": {"agree": 4, "disagree": 0}, "on_each_pair's_order": {"agree": 4, "disagree": 2}}, "HSE06-D3(BJ) against r²SCAN+rVV10": {"on_each_member's_sign": {"agree": 4, "disagree": 0}, "on_each_pair's_order": {"agree": 5, "disagree": 1}, "mean_difference": -0.03, "mean_absolute_difference_as_percent_of_the_mean_size": 4.9, "mean_absolute_difference_in_changes_between_members_as_percent_of_their_mean_size": 37.8}, "rev-vdW-DF2 against r²SCAN+rVV10": {"on_each_member's_sign": {"agree": 4, "disagree": 0}, "on_each_pair's_order": {"agree": 6, "disagree": 0}, "mean_difference": -0.0375, "mean_absolute_difference_as_percent_of_the_mean_size": 3.1, "mean_absolute_difference_in_changes_between_members_as_percent_of_their_mean_size": 20.3}, "RPBE against r²SCAN+rVV10": {"on_each_member's_sign": {"agree": 4, "disagree": 0}, "on_each_pair's_order": {"agree": 5, "disagree": 1}, "mean_difference": 1.0, "mean_absolute_difference_as_percent_of_the_mean_size": 82.1, "mean_absolute_difference_in_changes_between_members_as_percent_of_their_mean_size": 134.3}, "CCSD(T) on a cluster against r²SCAN+rVV10": {"on_each_member's_sign": {"agree": 3, "disagree": 0}, "on_each_pair's_order": {"agree": 3, "disagree": 0}, "mean_difference": 0.143, "mean_absolute_difference_as_percent_of_the_mean_size": 11.9, "mean_absolute_difference_in_changes_between_members_as_percent_of_their_mean_size": 26.7}, "ωB97M-V on a cluster against r²SCAN+rVV10": {"on_each_member's_sign": {"agree": 3, "disagree": 0}, "on_each_pair's_order": {"agree": 3, "disagree": 0}, "mean_difference": 0.0633, "mean_absolute_difference_as_percent_of_the_mean_size": 5.2, "mean_absolute_difference_in_changes_between_members_as_percent_of_their_mean_size": 17.8}}}, {"quantity": "the adsorption energy, in eV", "methods_and_checks": [{"for": ["amorphous SiO₂ with 4.1 OH per nm²", "α-cristobalite SiO₂(101) with 4.9 single silanols per nm²", "β-Si₃N₄(0001) with 6.0 NH₂ and 6.0 NH per nm²"], "about": "Plane-wave PAW DFT on slabs in VASP 6.6.1, with no zero-point terms. A learned potential proposed the structures, r²SCAN+rVV10 converged them, and any other method is a single point on those. This sort of step missed our check against measurements. Against 4 measured apparent activation energies, of silanes with silica's OH and of water with Al–CH₃, with zero-point terms added, r²SCAN+rVV10 was off by 0.27 eV on average (31% of their mean size), and too low in 2. On the same structures the error was 0.26 eV (30%) in HSE06-D3(BJ), 0.28 eV (33%) in rev-vdW-DF2, 0.48 eV (56%) in RPBE. Of 5 differences over 0.3 eV between those cases, r²SCAN+rVV10 had the right sign in 3, and was off by 0.45 eV (55%) on average. One reference was measured in supercritical CO₂, and one is our slope through two measured rates. No barrier of a metal precursor, or on a nitride, was checked. As a rough test of energies, one molecule's ligand exchanges in r²SCAN+rVV10 released this share of a whole cycle's measured heat, which includes the film's condensation: 72% for Al₂O₃. These checks, and any counts of repeated searches, are from calculations in our DFT code, another code. On our DFT code's structures for 81 cases, VASP's barriers and energies differed from that code's by a mean 0.016 eV in r²SCAN+rVV10 (1.4% of their mean size), by 0.009 eV or less in HSE06-D3(BJ) and RPBE (under 1%), and by 0.031 eV in rev-vdW-DF2 (3%). In the 38 quickest of 64 cases that were repeated whole, r²SCAN+rVV10's values differed by a median 0.013 eV (1%). But three of those searches ended with another path or site, and had values up to fourfold, or 1.5 eV, apart. RPBE has no dispersion term, so can put a state that dispersion binds, as it does a large adsorbed molecule, far too high. The methods' agreement is therefore also counted without it. A value “on a cluster” is a hybrid's on the slab, corrected to the named method on a cluster that is cut from it, and so isn't independent of that hybrid's."}, {"for": ["hydroxylated α-Al₂O₃(0001), with 15.3 bridging OH per nm²"], "about": "Plane-wave PAW DFT on slabs in VASP 6.6.1, with no zero-point terms. A learned potential proposed the structures, r²SCAN+rVV10 converged them, and any other method is a single point on those. This sort of step missed our check against measurements. Against 4 measured apparent activation energies, of silanes with silica's OH and of water with Al–CH₃, with zero-point terms added, r²SCAN+rVV10 was off by 0.27 eV on average (31% of their mean size), and too low in 2. On the same structures the error was 0.26 eV (30%) in HSE06-D3(BJ), 0.28 eV (33%) in rev-vdW-DF2, 0.48 eV (56%) in RPBE. Of 5 differences over 0.3 eV between those cases, r²SCAN+rVV10 had the right sign in 3, and was off by 0.45 eV (55%) on average. One reference was measured in supercritical CO₂, and one is our slope through two measured rates. No barrier of a metal precursor, or on a nitride, was checked. As a rough test of energies, one molecule's ligand exchanges in r²SCAN+rVV10 released this share of a whole cycle's measured heat, which includes the film's condensation: 72% for Al₂O₃. These checks, and any counts of repeated searches, are from calculations in our DFT code, another code. On our DFT code's structures for 81 cases, VASP's barriers and energies differed from that code's by a mean 0.016 eV in r²SCAN+rVV10 (1.4% of their mean size), by 0.009 eV or less in HSE06-D3(BJ) and RPBE (under 1%), and by 0.031 eV in rev-vdW-DF2 (3%). In the 38 quickest of 64 cases that were repeated whole, r²SCAN+rVV10's values differed by a median 0.013 eV (1%). But three of those searches ended with another path or site, and had values up to fourfold, or 1.5 eV, apart. RPBE has no dispersion term, so can put a state that dispersion binds, as it does a large adsorbed molecule, far too high. The methods' agreement is therefore also counted without it."}], "members": [{"member": "amorphous SiO₂ with 4.1 OH per nm²", "note": "Its own record lists a doubt. It lies at whichever site of one amorphous patch its own search chose, so a difference from another member can be that of their sites.", "r²SCAN+rVV10": -0.66, "CCSD(T) on a cluster": -0.75, "HSE06-D3(BJ)": -0.79, "rev-vdW-DF2": -0.67, "RPBE": 0.14, "ωB97M-V on a cluster": -0.76}, {"member": "hydroxylated α-Al₂O₃(0001), with 15.3 bridging OH per nm²", "r²SCAN+rVV10": -0.48, "HSE06-D3(BJ)": -0.58, "rev-vdW-DF2": -0.42, "RPBE": 0.25}, {"member": "α-cristobalite SiO₂(101) with 4.9 single silanols per nm²", "r²SCAN+rVV10": -0.43, "CCSD(T) on a cluster": -0.44, "HSE06-D3(BJ)": -0.49, "rev-vdW-DF2": -0.4, "RPBE": 0.16, "ωB97M-V on a cluster": -0.45}, {"member": "β-Si₃N₄(0001) with 6.0 NH₂ and 6.0 NH per nm²", "r²SCAN+rVV10": -0.43, "HSE06-D3(BJ)": -0.47, "rev-vdW-DF2": -0.38, "RPBE": 0.23}], "agreement": {"margin": 0.03, "all methods but CCSD(T) on a cluster and RPBE and ωB97M-V on a cluster": {"on_each_member's_sign": {"agree": 4, "disagree": 0}, "on_each_pair's_order": {"agree": 4, "disagree": 0, "too_close_to_tell": 2}}, "all methods": {"on_each_member's_sign": {"agree": 0, "disagree": 4}, "on_each_pair's_order": {"agree": 2, "disagree": 1, "too_close_to_tell": 3}}, "HSE06-D3(BJ) against r²SCAN+rVV10": {"on_each_member's_sign": {"agree": 4, "disagree": 0}, "on_each_pair's_order": {"agree": 5, "disagree": 0, "too_close_to_tell": 1}, "mean_difference": -0.0825, "mean_absolute_difference_as_percent_of_the_mean_size": 16.5, "mean_absolute_difference_in_changes_between_members_as_percent_of_their_mean_size": 41.9}, "rev-vdW-DF2 against r²SCAN+rVV10": {"on_each_member's_sign": {"agree": 4, "disagree": 0}, "on_each_pair's_order": {"agree": 4, "disagree": 0, "too_close_to_tell": 2}, "mean_difference": 0.0325, "mean_absolute_difference_as_percent_of_the_mean_size": 7.5, "mean_absolute_difference_in_changes_between_members_as_percent_of_their_mean_size": 31.1}, "RPBE against r²SCAN+rVV10": {"on_each_member's_sign": {"agree": 0, "disagree": 4}, "on_each_pair's_order": {"agree": 2, "disagree": 1, "too_close_to_tell": 3}, "mean_difference": 0.695, "mean_absolute_difference_as_percent_of_the_mean_size": 139.0, "mean_absolute_difference_in_changes_between_members_as_percent_of_their_mean_size": 94.6}, "CCSD(T) on a cluster against r²SCAN+rVV10": {"on_each_member's_sign": {"agree": 2, "disagree": 0}, "on_each_pair's_order": {"agree": 1, "disagree": 0}, "mean_difference": -0.05, "mean_absolute_difference_as_percent_of_the_mean_size": 9.2, "mean_absolute_difference_in_changes_between_members_as_percent_of_their_mean_size": 34.8}, "ωB97M-V on a cluster against r²SCAN+rVV10": {"on_each_member's_sign": {"agree": 2, "disagree": 0}, "on_each_pair's_order": {"agree": 1, "disagree": 0}, "mean_difference": -0.06, "mean_absolute_difference_as_percent_of_the_mean_size": 11.0, "mean_absolute_difference_in_changes_between_members_as_percent_of_their_mean_size": 34.8}}}, {"quantity": "the reaction energy, in eV", "methods_and_checks": [{"for": ["amorphous SiO₂ with 4.1 OH per nm²", "α-cristobalite SiO₂(101) with 4.9 single silanols per nm²", "β-Si₃N₄(0001) with 6.0 NH₂ and 6.0 NH per nm²"], "about": "Plane-wave PAW DFT on slabs in VASP 6.6.1, with no zero-point terms. A learned potential proposed the structures, r²SCAN+rVV10 converged them, and any other method is a single point on those. This sort of step missed our check against measurements. Against 4 measured apparent activation energies, of silanes with silica's OH and of water with Al–CH₃, with zero-point terms added, r²SCAN+rVV10 was off by 0.27 eV on average (31% of their mean size), and too low in 2. On the same structures the error was 0.26 eV (30%) in HSE06-D3(BJ), 0.28 eV (33%) in rev-vdW-DF2, 0.48 eV (56%) in RPBE. Of 5 differences over 0.3 eV between those cases, r²SCAN+rVV10 had the right sign in 3, and was off by 0.45 eV (55%) on average. One reference was measured in supercritical CO₂, and one is our slope through two measured rates. No barrier of a metal precursor, or on a nitride, was checked. As a rough test of energies, one molecule's ligand exchanges in r²SCAN+rVV10 released this share of a whole cycle's measured heat, which includes the film's condensation: 72% for Al₂O₃. These checks, and any counts of repeated searches, are from calculations in our DFT code, another code. On our DFT code's structures for 81 cases, VASP's barriers and energies differed from that code's by a mean 0.016 eV in r²SCAN+rVV10 (1.4% of their mean size), by 0.009 eV or less in HSE06-D3(BJ) and RPBE (under 1%), and by 0.031 eV in rev-vdW-DF2 (3%). In the 38 quickest of 64 cases that were repeated whole, r²SCAN+rVV10's values differed by a median 0.013 eV (1%). But three of those searches ended with another path or site, and had values up to fourfold, or 1.5 eV, apart. RPBE has no dispersion term, so can put a state that dispersion binds, as it does a large adsorbed molecule, far too high. The methods' agreement is therefore also counted without it. A value “on a cluster” is a hybrid's on the slab, corrected to the named method on a cluster that is cut from it, and so isn't independent of that hybrid's."}, {"for": ["hydroxylated α-Al₂O₃(0001), with 15.3 bridging OH per nm²"], "about": "Plane-wave PAW DFT on slabs in VASP 6.6.1, with no zero-point terms. A learned potential proposed the structures, r²SCAN+rVV10 converged them, and any other method is a single point on those. This sort of step missed our check against measurements. Against 4 measured apparent activation energies, of silanes with silica's OH and of water with Al–CH₃, with zero-point terms added, r²SCAN+rVV10 was off by 0.27 eV on average (31% of their mean size), and too low in 2. On the same structures the error was 0.26 eV (30%) in HSE06-D3(BJ), 0.28 eV (33%) in rev-vdW-DF2, 0.48 eV (56%) in RPBE. Of 5 differences over 0.3 eV between those cases, r²SCAN+rVV10 had the right sign in 3, and was off by 0.45 eV (55%) on average. One reference was measured in supercritical CO₂, and one is our slope through two measured rates. No barrier of a metal precursor, or on a nitride, was checked. As a rough test of energies, one molecule's ligand exchanges in r²SCAN+rVV10 released this share of a whole cycle's measured heat, which includes the film's condensation: 72% for Al₂O₃. These checks, and any counts of repeated searches, are from calculations in our DFT code, another code. On our DFT code's structures for 81 cases, VASP's barriers and energies differed from that code's by a mean 0.016 eV in r²SCAN+rVV10 (1.4% of their mean size), by 0.009 eV or less in HSE06-D3(BJ) and RPBE (under 1%), and by 0.031 eV in rev-vdW-DF2 (3%). In the 38 quickest of 64 cases that were repeated whole, r²SCAN+rVV10's values differed by a median 0.013 eV (1%). But three of those searches ended with another path or site, and had values up to fourfold, or 1.5 eV, apart. RPBE has no dispersion term, so can put a state that dispersion binds, as it does a large adsorbed molecule, far too high. The methods' agreement is therefore also counted without it."}], "members": [{"member": "amorphous SiO₂ with 4.1 OH per nm²", "note": "Its own record lists a doubt. It lies at whichever site of one amorphous patch its own search chose, so a difference from another member can be that of their sites.", "r²SCAN+rVV10": -1.38, "CCSD(T) on a cluster": -1.44, "HSE06-D3(BJ)": -1.34, "rev-vdW-DF2": -1.32, "RPBE": -0.65, "ωB97M-V on a cluster": -1.42}, {"member": "hydroxylated α-Al₂O₃(0001), with 15.3 bridging OH per nm²", "r²SCAN+rVV10": -0.97, "HSE06-D3(BJ)": -0.97, "rev-vdW-DF2": -0.89, "RPBE": 0.2}, {"member": "α-cristobalite SiO₂(101) with 4.9 single silanols per nm²", "r²SCAN+rVV10": -1.37, "CCSD(T) on a cluster": -1.44, "HSE06-D3(BJ)": -1.34, "rev-vdW-DF2": -1.3, "RPBE": -0.66, "ωB97M-V on a cluster": -1.42}, {"member": "β-Si₃N₄(0001) with 6.0 NH₂ and 6.0 NH per nm²", "r²SCAN+rVV10": -0.75, "CCSD(T) on a cluster": -0.86, "HSE06-D3(BJ)": -0.79, "rev-vdW-DF2": -0.71, "RPBE": 0.11, "ωB97M-V on a cluster": -0.84}], "agreement": {"margin": 0.03, "all methods but CCSD(T) on a cluster and RPBE and ωB97M-V on a cluster": {"on_each_member's_sign": {"agree": 4, "disagree": 0}, "on_each_pair's_order": {"agree": 5, "disagree": 0, "too_close_to_tell": 1}}, "all methods": {"on_each_member's_sign": {"agree": 2, "disagree": 2}, "on_each_pair's_order": {"agree": 4, "disagree": 1, "too_close_to_tell": 1}}, "HSE06-D3(BJ) against r²SCAN+rVV10": {"on_each_member's_sign": {"agree": 4, "disagree": 0}, "on_each_pair's_order": {"agree": 5, "disagree": 0, "too_close_to_tell": 1}, "mean_difference": 0.0075, "mean_absolute_difference_as_percent_of_the_mean_size": 2.5, "mean_absolute_difference_in_changes_between_members_as_percent_of_their_mean_size": 11.8}, "rev-vdW-DF2 against r²SCAN+rVV10": {"on_each_member's_sign": {"agree": 4, "disagree": 0}, "on_each_pair's_order": {"agree": 5, "disagree": 0, "too_close_to_tell": 1}, "mean_difference": 0.0625, "mean_absolute_difference_as_percent_of_the_mean_size": 5.6, "mean_absolute_difference_in_changes_between_members_as_percent_of_their_mean_size": 5.7}, "RPBE against r²SCAN+rVV10": {"on_each_member's_sign": {"agree": 2, "disagree": 2}, "on_each_pair's_order": {"agree": 4, "disagree": 1, "too_close_to_tell": 1}, "mean_difference": 0.867, "mean_absolute_difference_as_percent_of_the_mean_size": 77.6, "mean_absolute_difference_in_changes_between_members_as_percent_of_their_mean_size": 65.9}, "CCSD(T) on a cluster against r²SCAN+rVV10": {"on_each_member's_sign": {"agree": 3, "disagree": 0}, "on_each_pair's_order": {"agree": 2, "disagree": 0, "too_close_to_tell": 1}, "mean_difference": -0.08, "mean_absolute_difference_as_percent_of_the_mean_size": 6.9, "mean_absolute_difference_in_changes_between_members_as_percent_of_their_mean_size": 7.9}, "ωB97M-V on a cluster against r²SCAN+rVV10": {"on_each_member's_sign": {"agree": 3, "disagree": 0}, "on_each_pair's_order": {"agree": 2, "disagree": 0, "too_close_to_tell": 1}, "mean_difference": -0.06, "mean_absolute_difference_as_percent_of_the_mean_size": 5.1, "mean_absolute_difference_in_changes_between_members_as_percent_of_their_mean_size": 7.9}}}]}